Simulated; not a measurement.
{"formula": "NH4MnPO4·H2O", "space_group": "Pmn2_1", "property": "magnetocrystalline anisotropy and orbital moments", "method": {"name": "r²SCAN with spin–orbit coupling, by second variation with a local stand-in for r²SCAN's exchange–correlation kernel in the spins' response", "program": "dft", "known_error": "On insulators with first-row d³ or high-spin d⁵ ions in our tests, it missed the measured anisotropy by up to 0.35 meV per magnetic atom."}, "notes": ["These values belong to the calculated collinear order, which may well not be the real one, and another order would have others.", "In the calculated order, spins are opposed in all of the Mn–Mn pairs at 3.76 Å and in none at 4.83 Å. The real crystal's pattern can be another.", "Spin–orbit coupling is added to the collinear state by second variation. In r²SCAN the spin moments within atomic spheres are Mn ±4.19 μB. This calculation leaves out the U, so its moments and gap differ from the ground state's. Without spin–orbit coupling, and on a rough k-mesh, the gap is about 3.3 eV.", "The finest k-mesh has 432 points, with 137 empty bands and a smearing of 0.05 eV.", "The anisotropy is for 0 K, and includes the dipolar energy.", "The remaining notes are on the crystal's structure and ground state.", "In our tests on oxides of divalent Mn or Ni, the gap in r²SCAN with a U was mostly too narrow, by up to 1.8 eV.", "r²SCAN+U+rVV10 can choose the wrong magnetic order, or give one to a crystal that really has none."], "caution": "Some of these results are doubtful; see the notes after them.", "structure": {"cell": {"a": 5.701, "b": 8.806, "c": 4.826}, "sites": [["N", "2a", 0, 0.0271, 0], ["H", "2a", 0, 0.9576, 0.1754], ["H", "2a", 0, 0.9623, 0.8184], ["H", "4b", 0.1358, 0.3013, 0.566], ["H", "4b", 0.1487, 0.0929, 1.004], ["Mn", "2a", 0, 0.4753, 0.1212], ["P", "2a", 0, 0.7005, 0.5533], ["O", "2a", 0, 0.2885, 0.4448], ["O", "2a", 0, 0.6689, 0.8628], ["O", "2a", 0, 0.8728, 0.501], ["O", "4b", 0.2164, 0.6263, 0.4087]], "relaxed_in": "r²SCAN+U+rVV10 (U = 1.7 eV on Mn)", "starting_structure": "a measured one, of the deuterated compound, from the Crystallography Open Database"}, "values": {"anisotropy_constant_MJ_per_m3": 0.027, "anisotropy_energy_meV_per_magnetic_atom": 0.021, "easy_axis": "b", "hard_axis": "a", "direction_is_clear_of_the_known_error": false}, "ground_state": {"method": "r²SCAN+U+rVV10", "program": "dft", "energy_above_hull_meV_per_atom": 0, "magnetic_order": "antiferromagnetic"}, "notes_on_the_results": {"notes": ["The easiest direction comes out as b. Spins along c cost 0.0207 meV per magnetic atom more, and along a, the hardest, 0.0628. The barrier between the first two is K = 0.0274 MJ/m³, to within about 0.0002 from the k-points and their smearing. K is less than semilocal functionals usually miss by in an insulator, so which direction is easier isn't settled.", "In meV per magnetic atom, the energy along c less that along b is made of −0.0045 from spin–orbit coupling in second variation and +0.0252 from the dipolar fields of every atom's moment, an anion's too (without a sample's shape). Half the change in each element's spin–orbit energy is N +0.0000, H +0.0000, Mn +0.0008, P −0.0019, O −0.0031. That splits what two elements cause together equally between them, and would add up to the first part if second order were exact.", "Orbital moments within atomic spheres are all under 0.002 μB."]}, "run_times": {"this_property": ["r²SCAN single point with force-theorem magnetic anisotropy, 2 runs (28 atoms, 54 k-points, spin-polarised): 46 s and 2.4 min (432-point k-mesh for the non-self-consistent bands) on 16 vCPUs (AMD EPYC).", "pymatgen, Ewald sums of magnetic dipoles: 2 s on 4 vCPUs (AMD EPYC).", "Together these used 51 vCPU-minutes."]}}